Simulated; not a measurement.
{"formula": "BaHfSi3O9", "space_group": "P-6c2", "property": "pair of antisites", "of": {"defect": "Hf and Si on each other's sites", "charge": 0}, "method": {"name": "r²SCAN supercell, relaxed in a fixed cell", "program": "dft", "known_error": "It wasn't checked against measurement; in our tests larger cells changed it by up to 0.52 eV, and may change it by more where the two atoms aren't neighbours or leave their sites."}, "notes": ["Two nearby atoms of unlike elements, from among Ba, Hf and Si, were exchanged in a supercell of 84 atoms that repeats every 10.0 Å, and all atoms were relaxed in the fixed cell.", "Only the neutral defect was calculated, though in a crystal with a gap a charged one may cost less.", "The values leave out spin–orbit coupling.", "The remaining notes are on the crystal's structure and ground state.", "The gap in r²SCAN is typically 20 to 30% too narrow, by our tests."], "values": {"energy_to_exchange_two_nearby_atoms_eV": 3.14}, "structure": {"cell": {"a": 6.772, "c": 10.021}, "sites": [["Ba", "2a", 0, 0, 0], ["Hf", "2c", "1/3", "2/3", 0], ["Si", "6k", 0.4443, 0.0529, 0.25], ["O", "6k", 0.4202, 0.2827, 0.25], ["O", "12l", 0.0869, 0.4081, 0.1165]], "relaxed_in": "r²SCAN", "starting_structure": "a calculated one from the Materials Project"}, "ground_state": {"method": "r²SCAN", "program": "dft", "energy_above_hull_meV_per_atom": 0, "magnetic_order": "none"}, "notes_on_the_results": {"notes": ["The cheapest pair is Hf–Si (3.42 Å), whose exchange takes 3.14 eV.", "The mean distance to the atoms that were nearest to each site goes from 2.07 to 1.81 Å with Si on Hf's site (6 O, which end at 1.72 to 1.93 Å) and from 1.63 to 1.95 Å with Hf on Si's site (4 O). The distances that shorten by 0.4 Å or more, to under 3.6 Å, are 1 Hf–O from 3.43 to 2.49 Å, 2 Ba–O from 3.55 to 3.11 Å, 1 Hf–Si from 4.04 to 3.37 Å, 1 Hf–O from 3.43 to 2.95 Å, 2 Hf–O from 4.03 to 3.59 Å, 1 O–O from 2.82 to 2.38 Å and 7 more, which may include new bonds.", "The crystal's gap in r²SCAN is 5.34 eV, and the swap leaves no level deep in it, and no free electrons or holes. Its filled levels lie up to about 0.1 eV above the valence band.", "A learned potential (PET-OMat) gave DFT its first guess, and found no other low minimum by pushing the atoms around this pair, leaving aside any in which it goes back. Further pairs were relaxed only with that potential, which puts Ba–Hf (3.91 Å) and Ba–Si (3.79 Å) higher, though it can misrank them."]}, "run_times": {"this_property": ["The learned potential PET-OMat, relaxations of a supercell with an antisite pair (84 atoms, 3 defect positions): 2.5 min on 16 vCPUs (AMD EPYC).", "r²SCAN relaxation in a fixed cell, 2 runs (84 atoms, 2×2×2 k-mesh): 37 s (6 steps) and 51 s (8 steps) on 16 vCPUs (AMD EPYC).", "r²SCAN single point, 3 runs (84 atoms): from 42 s (2×2×2 k-mesh, spin-polarised) to 66 s (3×3×3 k-mesh) on 16 vCPUs (AMD EPYC), summing to 2.5 min.", "r²SCAN single point, 2 runs (28 atoms): 17 s (24 k-points) and 28 s (81 k-points) on 4 vCPUs (AMD EPYC).", "Together these used 1.8 vCPU-hours.", "Its runs, timed or not, include those on the perfect crystal."]}}